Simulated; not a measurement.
{"formula": "La3YbCu2O8", "space_group": "P4mm", "property": "magnetic ground state among collinear orders", "method": {"name": "r²SCAN", "program": "dft", "known_error": "On compounds of Ce, Yb and the actinides in our tests, it told rightly whether a magnet has a net moment or is an antiferromagnet in 29 of 41, and gave moments to 30 of 43 that have no magnetic order. Its competing phases and elements may have used any of our builds. Put on one zero, their energies agreed within 0.13 meV per atom in nine of ten, but about one magnetic run in fifty ended in another state."}, "notes": ["The moments are spins alone, and a site's is that within a sphere whose radius is about 0.4 of its atom's shortest bond.", "A label such as Cu1 counts that element's sites, in the structure's order.", "The values with spin–orbit coupling rest on a further run, with no atom moved and the spins started along c. All the others leave it out.", "r²SCAN binds trivalent Yb too weakly, by about 0.6 eV for each Yb atom beyond its usual error, and divalent YbCl₂ by 0.4, in our tests against measurement. It also puts Yb's filled 4f levels too high, which narrows the gap of a compound of divalent Yb or closes it. r²SCAN binds monovalent Cu in oxides too weakly against divalent Cu and the metal, by about 0.1 eV for each Cu atom in our test against measurement. So it makes Cu₂O unstable against CuO and Cu, though the real one is stable.", "The ground state's band edges weren't searched for again with spin–orbit coupling, so its gap with that may be too wide. The ground state's two gaps alone don't show whether spin–orbit coupling has inverted the bands.", "Beside the open 4f shell of trivalent Ce, Eu or Yb, the gap in r²SCAN usually opens at the 4f levels, and was 4 to 8 times too narrow in our tests on five oxides."], "caution": "Some of these results are doubtful; see the notes after them.", "structure": {"cell": {"a": 3.94, "c": 12.349}, "sites": [["La", "1a", 0, 0, 0], ["La", "1a", 0, 0, 0.3049], ["La", "1b", 0.5, 0.5, 0.5154], ["Yb", "1b", 0.5, 0.5, 0.8055], ["Cu", "1a", 0, 0, 0.6724], ["Cu", "1b", 0.5, 0.5, 0.1528], ["O", "2c", 0.5, 0, 0.1528], ["O", "2c", 0.5, 0, 0.4103], ["O", "2c", 0.5, 0, 0.6692], ["O", "2c", 0.5, 0, 0.8949]], "relaxed_in": "r²SCAN", "starting_structure": "a guess, made by putting other elements into another crystal's structure, and relaxing or resizing it with learned potentials"}, "values": {"magnetic_order": "antiferromagnetic", "kind_of_order_is_decided_in_this_method": true, "net_moment_μB_per_formula_unit": 0.0, "site_moments_μB": {"Yb": [0.9, -0.9], "Cu1": [0.49, -0.49], "Cu2": [0.47, -0.47]}, "with_spin_orbit": {"sizes_of_spin_moments_μB": {"Yb": 0.83, "Cu": 0.48}}, "without_it_on_the_same_k_points": {"sizes_of_spin_moments_μB": {"Yb": 0.9, "Cu": 0.48}}}, "ground_state": {"method": "r²SCAN", "program": "dft", "energy_above_hull_meV_per_atom": 27}, "notes_on_the_results": {"notes": ["By their coarse meshes of k-points, the list's energies can be several meV off.", "Cu spins are opposed in all of the Cu1–Cu1 pairs at 3.94 Å and in all of the Cu2–Cu2 pairs at 3.94 Å. Yb spins are opposed in all of the Yb–Yb pairs at 3.94 Å and in none at 5.57 Å. The pairs of Cu spins that O bridges at over 140° are Cu–O–Cu at 3.94 Å (178 to 180°), all opposed.", "This is the lowest state found from 14 collinear starts. The list's distances and energies, per Yb or Cu atom, are from rougher runs with fewer k-points, on the structure relaxed from parallel spins. With the two compared states relaxed and with the full k-points, this state lies 30 meV per Yb or Cu atom below parallel spins. The list leaves out further states, from 0.0 up."]}}